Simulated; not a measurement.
{"formula": "YF3", "space_group": "P6_3cm", "property": "phonon spectrum", "method": {"name": "harmonic phonons by finite displacements in r²SCAN", "program": "Our DFT code for the forces and phonopy 4.13 for the interpolation, with our own scripts for the force constants and sums", "known_error": "In our tests of r²SCAN, 11 of 136 crystals with a measured structure had an imaginary mode, and in 7 crystals whose lowest mode was at 20i to 73i cm⁻¹, VASP's lay within 9 cm⁻¹ of it."}, "notes": ["The force constants are from frozen waves at 4 distinct wavevectors, on a superlattice that is at least 13 Å across.", "The LO–TO splitting is from Born charges and ε∞ found by perturbation theory in our DFT code with r²SCAN.", "The optical frequencies at Γ are without the shift of the longitudinal modes.", "The zone's boundary is listed only where a wave doubles the cell.", "The dispersion's lines are in the reciprocal axes of the conventional cell, and run from Γ up to the wave that doubles the primitive cell. A point with * is interpolated, which is least sure for the lowest branches, and can make a real mode imaginary. At ζ = 0 the longitudinal modes have their shift for that direction.", "A negative frequency is an imaginary one.", "The remaining notes are on the crystal's structure and ground state.", "The gap of a halide in r²SCAN is typically 25 to 35% too narrow, by our tests."], "caution": "Some of these results are doubtful; see the notes after them.", "values": {"has_imaginary_modes": true, "most_imaginary_frequency_cm-1": -51, "most_imaginary_at": "A", "highest_frequency_cm-1": 505, "optical_frequencies_at_gamma_cm-1": [-49, -49, 69, 92, 92, 127, 127, 130, 130, 152, 152, 169, 169, 178, 186, 186, 193, 198, 198, 203, 205, 205, 205, 222, 222, 224, 231, 238, 249, 252, 252, 254, 260, 260, 266, 266, 269, 273, 294, 294, 331, 332, 332, 340, 340, 340, 345, 345, 352, 352, 358, 366, 372, 374, 392, 392, 405, 405, 410, 415, 415, 417, 417, 440, 466, 474, 474, 484, 484], "highest_longitudinal_frequency_at_gamma_cm-1": 505, "frequencies_at_zone_boundary_cm-1": {"A": [-51, -51, 66, 66, 66, 66, 119, 119, 119, 119, 130, 130, 161, 161, 166, 166, 166, 166, 186, 186, 186, 186, 220, 220, 224, 224, 224, 224, 230, 230, 244, 244, 256, 256, 258, 258, 258, 258, 286, 286, 286, 286, 317, 317, 328, 328, 328, 328, 358, 358, 358, 358, 366, 366, 385, 385, 389, 389, 389, 389, 408, 408, 429, 429, 429, 429, 473, 473, 473, 473, 491, 491], "M": [42, 49, 69, 72, 77, 94, 96, 100, 121, 134, 139, 140, 142, 146, 148, 164, 166, 174, 175, 181, 188, 195, 201, 208, 216, 216, 220, 223, 227, 232, 234, 244, 248, 252, 254, 258, 266, 275, 276, 296, 302, 308, 313, 316, 317, 320, 324, 336, 344, 351, 352, 357, 365, 369, 374, 378, 384, 387, 403, 404, 408, 414, 419, 425, 431, 441, 451, 481, 482, 484, 489, 490], "L": [56, 56, 66, 66, 114, 114, 115, 115, 122, 122, 124, 124, 154, 154, 155, 155, 172, 172, 176, 176, 183, 183, 189, 189, 206, 206, 216, 216, 232, 232, 250, 250, 257, 257, 267, 267, 284, 284, 286, 286, 298, 298, 316, 316, 320, 320, 323, 323, 350, 350, 365, 365, 370, 370, 374, 374, 382, 382, 391, 391, 418, 418, 428, 428, 430, 430, 469, 469, 483, 483, 489, 489]}, "dispersion_cm-1": {"(ζ, 0, 0)": {"ζ = 0": [-49, -49, 0, 0, 0, 69, 92, 92, 127, 130, 130, 137, 152, 162, 169, 169, 178, 186, 193, 198, 198, 201, 203, 205, 205, 222, 222, 224, 226, 231, 238, 249, 252, 252, 254, 260, 266, 266, 269, 273, 293, 294, 331, 332, 332, 340, 340, 340, 345, 345, 346, 352, 358, 366, 371, 372, 374, 392, 405, 405, 408, 410, 415, 417, 417, 440, 466, 474, 474, 483, 484, 502], "ζ = 1/4*": [-30, -12, 43, 45, 69, 80, 92, 113, 123, 130, 133, 138, 149, 149, 158, 163, 172, 181, 184, 189, 189, 200, 202, 208, 212, 214, 224, 225, 231, 232, 236, 244, 245, 247, 255, 261, 262, 274, 275, 289, 297, 299, 317, 323, 327, 329, 334, 338, 345, 346, 352, 356, 362, 367, 373, 376, 378, 388, 402, 403, 407, 412, 420, 423, 424, 440, 462, 473, 477, 486, 488, 496], "ζ = 1/2": [42, 49, 69, 72, 77, 94, 96, 100, 121, 134, 139, 140, 142, 146, 148, 164, 166, 174, 175, 181, 188, 195, 201, 208, 216, 216, 220, 223, 227, 232, 234, 244, 248, 252, 254, 258, 266, 275, 276, 296, 302, 308, 313, 316, 317, 320, 324, 336, 344, 351, 352, 357, 365, 369, 374, 378, 384, 387, 403, 404, 408, 414, 419, 425, 431, 441, 451, 481, 482, 484, 489, 490]}, "(ζ, ζ, 0)": {"ζ = 0": [-49, -49, 0, 0, 0, 69, 92, 92, 127, 130, 130, 137, 152, 162, 169, 169, 178, 186, 193, 198, 198, 201, 203, 205, 205, 222, 222, 224, 226, 231, 238, 249, 252, 252, 254, 260, 266, 266, 269, 273, 293, 294, 331, 332, 332, 340, 340, 340, 345, 345, 346, 352, 358, 366, 371, 372, 374, 392, 405, 405, 408, 410, 415, 417, 417, 440, 466, 474, 474, 483, 484, 502], "ζ = 1/3*": [34, 48, 48, 87, 87, 91, 97, 116, 116, 129, 129, 138, 141, 141, 156, 167, 170, 170, 177, 177, 192, 195, 204, 204, 218, 218, 221, 223, 223, 230, 235, 238, 238, 250, 250, 268, 268, 282, 292, 292, 296, 303, 311, 311, 318, 324, 331, 331, 338, 338, 354, 354, 371, 371, 377, 379, 379, 396, 398, 398, 406, 426, 426, 429, 429, 437, 461, 472, 472, 489, 489, 489], "ζ = 1/2": [42, 49, 69, 72, 77, 94, 96, 100, 121, 134, 139, 140, 142, 146, 148, 164, 166, 174, 175, 181, 188, 195, 201, 208, 216, 216, 220, 223, 227, 232, 234, 244, 248, 252, 254, 258, 266, 275, 276, 296, 302, 308, 313, 316, 317, 320, 324, 336, 344, 351, 352, 357, 365, 369, 374, 378, 384, 387, 403, 404, 408, 414, 419, 425, 431, 441, 451, 481, 482, 484, 489, 490]}, "(0, 0, ζ)": {"ζ = 0": [-49, -49, 0, 0, 0, 69, 92, 92, 127, 127, 130, 130, 152, 152, 169, 169, 178, 186, 186, 193, 198, 198, 205, 205, 205, 222, 222, 224, 231, 235, 249, 252, 252, 254, 260, 260, 265, 266, 266, 269, 294, 294, 323, 331, 332, 332, 340, 340, 345, 345, 352, 352, 353, 358, 366, 372, 392, 392, 405, 405, 410, 415, 415, 417, 417, 440, 466, 474, 474, 484, 484, 505], "ζ = 1/4*": [-51, -50, 36, 36, 82, 87, 87, 95, 125, 125, 125, 125, 155, 155, 168, 168, 171, 180, 180, 185, 194, 194, 210, 217, 217, 223, 223, 228, 228, 231, 247, 251, 258, 259, 259, 260, 260, 264, 268, 268, 293, 293, 317, 325, 329, 329, 335, 335, 352, 352, 355, 355, 360, 367, 371, 375, 392, 392, 394, 394, 406, 419, 419, 426, 426, 430, 472, 472, 475, 480, 480, 502], "ζ = 11/24*": [-51, -51, 61, 61, 70, 70, 120, 120, 120, 120, 127, 129, 159, 164, 164, 165, 167, 167, 184, 184, 187, 187, 218, 222, 224, 224, 224, 224, 229, 231, 242, 246, 255, 258, 258, 258, 259, 259, 284, 284, 288, 288, 316, 318, 327, 327, 328, 328, 358, 358, 358, 358, 365, 367, 383, 386, 389, 389, 389, 389, 405, 412, 427, 427, 430, 430, 472, 472, 474, 474, 488, 493], "ζ = 1/2": [-51, -51, 66, 66, 66, 66, 119, 119, 119, 119, 130, 130, 161, 161, 166, 166, 166, 166, 186, 186, 186, 186, 220, 220, 224, 224, 224, 224, 230, 230, 244, 244, 256, 256, 258, 258, 258, 258, 286, 286, 286, 286, 317, 317, 328, 328, 328, 328, 358, 358, 358, 358, 366, 366, 385, 385, 389, 389, 389, 389, 408, 408, 429, 429, 429, 429, 473, 473, 473, 473, 491, 491]}}, "density_of_states": {"bin_width_cm-1": 40, "percent_of_modes": [1, 4, 6, 8, 12, 10, 10, 9, 11, 11, 9, 4, 5], "percent_imaginary": 0.9}, "mean_frequency_cm-1": null, "zero_point_energy_meV_per_atom": null, "vibrational_entropy_J_per_K_mol_atoms": null, "isochoric_heat_capacity_J_per_K_mol_atoms": null}, "measured": ["Measured on YF3 (Pnma): highest zone-centre phonon 514 cm⁻¹ (295 K, polarized Raman)."], "structure": {"cell": {"a": 6.763, "c": 6.949}, "sites": [["Y", "6c", 0.3245, 0, 0], ["F", "2a", 0, 0, 0.0734], ["F", "4b", "1/3", "2/3", 0.4561], ["F", "6c", 0.2716, 0, 0.3311], ["F", "6c", 0.3852, 0, 0.6737]], "relaxed_in": "r²SCAN", "starting_structure": "a guess, made by putting other elements into another crystal's structure, and relaxing or resizing it with learned potentials"}, "ground_state": {"method": "r²SCAN", "program": "our DFT code", "energy_above_hull_meV_per_atom": 29, "magnetic_order": "none"}, "notes_on_the_results": {"notes": ["There are imaginary modes at 2 of the 4 wavevectors that were calculated. The lowest calculated mode is 51i cm⁻¹ at A. It has 82% of its kinetic energy on F and 18% on Y. F moves furthest. So the crystal would distort at 0 K, unless zero-point motion prevents it. Heat can make such a structure stable, which harmonic phonons can't show.", "The sums over the modes don't count as values, since they need every mode to be real. With every imaginary mode, which is 0.9% of all, taken as a real one of the same size, the sums over the zone give a mean frequency of 272 cm⁻¹, a zero-point energy of 50.6 meV per atom, and at 298 K an entropy of 23.7 and a heat capacity of 21.2 J/(K·mol of atoms). The lowest gap in the spectrum runs from 441 to 451 cm⁻¹.", "The remaining notes are on the crystal's structure and ground state.", "The crystal lies 29 meV per atom above another structure of this formula, a measured one (COD 4124705) in space group Pnma."]}, "run_times": {"this_property": ["Our DFT code, r²SCAN single point (24 atoms, 48 k-points): 27 s on 4 vCPUs (Intel Xeon).", "Our DFT code, r²SCAN single point, 66 runs: from 9 s (24 atoms, 48 k-points) to 59 s (48 atoms, 24 k-points) on 16 vCPUs, summing to 31 min.", "Our DFT code, r²SCAN DFPT permittivity and Born charges with their ground state (24 atoms, 4×4×4 k-mesh, further k-points of its own for the field's response): 17 s on 16 vCPUs (Intel Xeon).", "phonopy, phonon spectrum and thermal properties from given force constants (24 atoms): 4 s on 4 vCPUs (AMD EPYC).", "phonopy, phonon density of states from given force constants (24 atoms): 2 s on 4 vCPUs (AMD EPYC).", "phonopy, phonon dispersion from given force constants (24 atoms): 1 s on 4 vCPUs (AMD EPYC).", "Together these used 8.3 vCPU-hours."]}}